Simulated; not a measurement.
{"formula": "C3H16N2O8P2", "space_group": "C2/c", "property": "spin–orbit splittings at the band edges", "method": {"name": "r²SCAN with spin–orbit coupling", "program": "dft", "known_error": "In our tests on 11 semiconductors with no atom heavier than tellurium, r²SCAN's split-off energies were typically 5% under the measured ones (in Carrier and Wei, arXiv:cond-mat/0403409), while its gaps are usually too narrow, and its spin splittings have had only one test against measurement (Sakano et al., arXiv:1205.3005)."}, "notes": ["The bands, and so the gap, were made self-consistent with spin–orbit coupling, with no atom moved.", "The crystal has an inversion, which with time reversal keeps every level twofold, so no band's spins are split.", "Coordinates of k are in the reciprocal axes of the conventional cell.", "The remaining notes are on the crystal's structure and ground state.", "In a crystal of molecules, the gap in r²SCAN+rVV10 was typically 35 to 45% narrower than by G₀W₀ in our tests."], "structure": {"cell": {"a": 18.473, "b": 4.474, "c": 14.645, "beta": 127.13}, "sites": [["C", "4e", 0, 0.1393, 0.25], ["C", "8f", 0.0835, 0.3304, 0.2972], ["H", "8f", -0.009, 0.2223, 0.943], ["H", "8f", 0.0118, -0.0046, 0.3182], ["H", "8f", 0.0751, 0.4702, 0.2303], ["H", "8f", 0.0974, 0.4725, 0.3666], ["H", "8f", 0.1566, 0.3896, 0.6498], ["H", "8f", 0.1576, 0.0146, 0.2803], ["H", "8f", 0.177, 0.0106, 0.4104], ["H", "8f", 0.2215, 0.2797, 0.3786], ["P", "8f", 0.1374, 0.1575, 0.0776], ["O", "8f", 0.0506, 0.3148, 0.9706], ["O", "8f", 0.1072, 0.084, 0.6222], ["O", "8f", 0.1881, 0.4099, 0.1711], ["O", "8f", 0.1976, 0.048, 0.0477], ["N", "8f", 0.1649, 0.1411, 0.3441]], "relaxed_in": "r²SCAN+rVV10", "starting_structure": "a measured one from the Crystallography Open Database"}, "values": {"r²SCAN_gap_without_the_coupling_eV": 6.45, "r²SCAN_gap_with_the_coupling_eV": 6.45, "valence_top_at": "zone-boundary point k = (0.5, 0.5, 0)", "conduction_bottom_at": "Γ", "valence_spin_splitting_meV": 0, "valence_spin_splitting_coefficient_α_eV_Å": 0, "conduction_spin_splitting_meV": 0, "conduction_spin_splitting_coefficient_α_eV_Å": 0}, "ground_state": {"method": "r²SCAN+rVV10", "program": "dft", "energy_above_hull_meV_per_atom": 39, "magnetic_order": "none"}, "notes_on_the_results": {"notes": ["Without the coupling, neither edge is a threefold level that lies clear of the other bands, so no split-off energy is given."]}, "run_times": {"this_property": ["r²SCAN single point, 2 runs (62 atoms): 8 s (20 k-points) and 11 s (80 k-points) on 16 vCPUs (AMD EPYC).", "r²SCAN single point with band energies, 2 runs (62 atoms, 20 k-points): 10 s (bands at 35 k-points) and 16 s (bands at 62 k-points) on 16 vCPUs (AMD EPYC).", "r²SCAN+SOC single point with band energies (62 atoms, 20 k-points, with a search for the band edges over many further k-points): 20 s on 16 vCPUs (AMD EPYC).", "Together these used 17 vCPU-minutes."]}}